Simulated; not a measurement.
{"formula": "HgCdTe2", "space_group": "P3m1", "property": "point defect", "of": {"defect": "Li on Hg's site"}, "method": {"name": "HSE06 supercell at one k-point, with the atoms held where r²SCAN+rVV10 left them after a search in PBEsol, and corrected for its size", "program": "VASP 6.6.1, with our DFT code for the band gap and the permittivities, and pydefect 0.10.1 for the correction", "known_error": "Only two deep acceptors' levels were checked, which were 0.06 and 0.13 eV deeper than measured."}, "notes": ["Only the nearest neighbours are listed, so longer bonds may be left out.", "A shallow level's depth isn't the hybrid's own, since the model takes its mass and permittivity from the study in r²SCAN.", "The remaining notes are on the crystal's structure and ground state.", "With spin–orbit coupling a gap in r²SCAN+rVV10 is usually too narrow, so it needn't be nearer the real one than the gap without."], "caution": "Some of these results are doubtful; see the notes after them.", "structure": {"cell": {"a": 4.606, "c": 7.556}, "sites": [["Hg", "1a", 0, 0, 0], ["Cd", "1b", "1/3", "2/3", 0.4985], ["Te", "1a", 0, 0, 0.3747], ["Te", "1b", "1/3", "2/3", 0.8731]], "relaxed_in": "r²SCAN+rVV10", "starting_structure": "a calculated one from the Open Quantum Materials Database"}, "values": {"host_band_gap_eV": 0.61, "stable_charges": [0, -1], "transition_levels": [{"charges": "0/-1", "above_valence_band_eV": 0.04, "below_conduction_band_eV": 0.57, "kind": "shallow acceptor"}]}, "ground_state": {"method": "r²SCAN+rVV10", "program": "our DFT code", "energy_above_hull_meV_per_atom": 9, "magnetic_order": "none"}, "notes_on_the_results": {"notes": ["Charges from +1 to −1 were calculated, in a supercell of 48 atoms whose images lie 11.9 Å apart. There, at one mean-value k-point, away from Γ, VASP relaxed ten defect structures with PBEsol, and then, with r²SCAN+rVV10, the best at each charge that the defect held. A relaxation stops, often at its first step in the second functional, once it is predicted to gain under 4 meV more in the first or 8 meV in the second, and that gain is counted. One that runs out of steps may have up to 50 meV left. The size correction (after Kumagai and Oba) uses a static permittivity of 14.0 to 14.4 by axis, from our DFT code's perturbation theory with r²SCAN. That functional gives this crystal a direct gap of only 0.24 eV, so the permittivity is a rough one, from a coarse k-mesh that avoids the points of high symmetry.", "VASP then ran HSE06 on three of the defect's structures and on the perfect cell, with the atoms held. Those are the states that were stable in r²SCAN or might become so, and the hybrid hasn't tested any other charge. The valence-band top is the perfect cell's highest level, moved by r²SCAN's step from its k-point to the true top, and the gap of 0.6 eV is HSE06's by our DFT code. Spin–orbit coupling is left out, and may narrow that gap by up to a few tenths of an eV.", "As the Fermi level rises through the gap, the defect's charge goes from 0 to −1. (0/−1) is shallow: no deeper state of its hole was found, and a hydrogen-like model with a calculated band mass of 0.63 free-electron masses binds it by roughly 0.042 eV. No positive state was found to be stable in the gap (though the crossing (+1/−1) lies only 0.03 eV inside the valence band).", "Counting from the valence-band top, the study from r²SCAN+rVV10's energies, in the same gap, has (0/−1) shallow, about 0.042 eV from the valence-band top by a hydrogen-like model.", "At a charge of −1, it has 4 Te at 2.73 Å, where Hg had 4 Te at 2.83 Å.", "In HSE06 some of the charge is in a band at a charge of 0, so that state is left out.", "These further numbers aren't settled. A state at a charge of 0 isn't counted, since some of the charge is in a band. If it is counted, then by HSE06's own states, at +1, 0 and −1, (0/−1) lies 0.04 eV inside the valence band. The energy of so spread a hole depends on the cell. At its one k-point, the perfect crystal's highest filled level lies 0.23 eV below the valence-band top, and the hole gains up to 0.08 eV by exchange with itself.", "Another form of this crystal is 5 meV per atom lower, so this one may be unstable to a distortion that this supercell can't hold.", "The remaining notes are on the crystal's structure and ground state.", "In r²SCAN+rVV10, a gap as narrow as this crystal's is often half the real one, or less."]}, "run_times": {"this_property": ["Our DFT code, r²SCAN single point, 2 runs (4 atoms): 4 s (75 k-points) and 8 s (320 k-points) on 4 vCPUs (AMD EPYC).", "Our DFT code, r²SCAN single point with band energies, 4 runs (4 atoms, 196 k-points): from 7 s (bands at 7 k-points) to 11 s (bands at 117 k-points) on 4 vCPUs (AMD EPYC), summing to 35 s.", "Our DFT code, HSE06 single point (4 atoms, 144 k-points): 26 s on 16 vCPUs (AMD EPYC).", "Our DFT code, HSE06 single point with band energies (4 atoms, 144 k-points, bands at 4 k-points): 45 s on 16 vCPUs (AMD EPYC).", "Our DFT code, r²SCAN DFPT permittivity and Born charges with their ground state (4 atoms, 75 k-points): 2.5 min on 4 vCPUs (AMD EPYC).", "Our DFT code, r²SCAN DFPT Γ-point phonons with their ground state (4 atoms, 75 k-points): 6.7 min on 4 vCPUs (AMD EPYC).", "pydefect, finite-size charge corrections, 11 runs: 2 to 4 s each on 4 vCPUs, summing to 30 s.", "Its runs, timed or not, include those on the perfect crystal, and the semilocal search for the defect's structures."]}}